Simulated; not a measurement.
{"formula": "Sc3In2Ga", "space_group": "P4/mmm", "property": "surface energy and work function", "of": {"face": "(1 0 0)", "terminations": ["3 Sc, with In2Ga at 1.58 Å beneath it as cut", "In2Ga, with 3 Sc at 1.58 Å beneath it as cut"]}, "method": {"name": "r²SCAN on a slab", "program": "dft", "known_error": "In our r²SCAN tests on four faces of Fe and Ni, work functions were 0.25 to 1.0 eV too low, and Fe's mean surface energy matched measurement; other magnets' are untested."}, "notes": ["The slab was started in the crystal's magnetic order, and no other was tried at the face.", "The surface stress is rough: in our test on one face of a metal, it went from 0.8 to 1.9 N/m with the mesh and the thickness.", "The moments are sizes, for each element's outermost atoms, however deep those lie. Each is within a sphere whose radius is about 0.4 of its atom's shortest bond, so a change in that bond at the face changes the value by that alone.", "The slab's two sides differ, so its energy and stress are their means, and any pair of numbers is in the order of the terminations.", "The slab is bare and stoichiometric. A learned potential (PET-OMat) chose its cut and starting positions, from which r²SCAN relaxed it, with its middle held. A reconstruction may have been missed, and no other thickness was tried.", "The remaining notes are on the crystal's structure and ground state.", "r²SCAN can give a metal moments that are too large, or that the real one lacks, and can choose the wrong order."], "caution": "The crystal's structure or ground state is in some doubt; see the notes after the results.", "structure": {"cell": {"a": 3.157, "c": 12.664}, "sites": [["Sc", "1a", 0, 0, 0], ["Sc", "2g", 0, 0, 0.3504], ["In", "2h", 0.5, 0.5, 0.1738], ["Ga", "1d", 0.5, 0.5, 0.5]], "relaxed_in": "r²SCAN", "starting_structure": "a calculated one from the Alexandria database", "slab": {"atoms": 48, "thickness_A": 12.6, "surface_cell": {"a": 3.16, "b": 25.33, "gamma": 90.0}}}, "values": {"mean_surface_energy_J_per_m2": 1.43, "work_function_eV": [3.12, 4.27], "mean_tensile_surface_stress_averaged_over_directions_N_per_m": 0.7, "outer_atoms_move_out_from_slab_middle_A": [{"Sc": -0.09}, {"In": -0.04, "Ga": -0.26}], "moment_within_spheres_of_topmost_atoms_μB": [{"Sc": 0.49}, {"Sc": 0.11}], "their_moment_within_spheres_in_the_crystal_μB": [{"Sc": 0.32}, {"Sc": 0.32}]}, "ground_state": {"method": "r²SCAN", "program": "dft", "energy_above_hull_meV_per_atom": 19, "magnetic_order": "antiferromagnetic", "kind_of_order_is_decided_in_this_method": false}, "notes_on_the_results": {"notes": ["The cut breaks 20.0 Sc–In (3.13 to 3.16 Å), 10.0 Sc–Ga (2.93 Å), 7.5 Sc–Sc (3.16 Å), 5.0 In–In (3.16 Å) and 2.5 Ga–Ga (3.16 Å) bonds per nm², for the two new faces together.", "Another cut of this face gives 1.38 J/m².", "The remaining notes are on the crystal's structure and ground state.", "The magnetic order is undecided, since the lowest states are too close to rank with confidence."]}, "run_times": {"this_property": ["The learned potential PET-OMat, first guess at the structure, which DFT may not use (12 atoms): 12 s on 4 vCPUs (AMD EPYC).", "The learned potential PET-OMat, screening and relaxations of candidate slabs, 3 runs (at most 96 atoms): from 34 s (1 face) to 3.0 min (14 faces) on 16 vCPUs (AMD EPYC), summing to 4.7 min.", "r²SCAN relaxation in a fixed cell, 2 runs (spin-polarised, cell with vacuum): 2.6 min (60 atoms, 18 k-points, 5 steps) and 5.8 min (48 atoms, 24 k-points, 4 steps) on 16 vCPUs.", "r²SCAN relaxation in a fixed cell (12 atoms, 144 k-points, spin-polarised, cell with vacuum, 4 steps): 1.8 min on 4 vCPUs (Intel Xeon 6975P-C).", "r²SCAN relaxation in a fixed cell (48 atoms, 24 k-points, spin-polarised, cell with vacuum, 6 steps): 14 s on one H100 GPU.", "r²SCAN single point, 4 runs (spin-polarised): from 44 s (12 atoms, 1,134 k-points) to 11 min (48 atoms, 54 k-points, cell with vacuum) on 16 vCPUs, summing to 14 min.", "r²SCAN single point, 2 runs (12 atoms, spin-polarised): 2.5 min (324 k-points, cell with vacuum) and 4.7 min (972 k-points) on 4 vCPUs.", "r²SCAN single point (48 atoms, 54 k-points, spin-polarised, cell with vacuum): 15 s on one H100 GPU.", "Together these used 7.9 vCPU-hours and 29 s of an H100.", "These runs were for 4 cuts of its faces together."]}}